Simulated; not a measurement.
{"formula": "Sn3Ir2Se3", "space_group": "R-3", "property": "quasiparticle band gap", "method": {"name": "G₀W₀ from r²SCAN with the DFT code's correction for the incomplete basis, without phonons or spin–orbit coupling, but for the values that name the coupling", "program": "The DFT code, with the basis correction from", "known_error": "In our tests on 13 compounds of Ru, Pd, Os, Ir or Pt, G₀W₀ from r²SCAN with the basis correction and the self-energy's diagonal alone missed 8 measured band gaps by 0.1 eV on average (by 13% in the median) and by 0.3 at worst, and was too wide in 5 and too narrow in 3. It lay from 0.12 eV below to 0.54 eV above the 5 measured optical gaps, which excitons can lower, and differed from them by 10% in the median. Spin–orbit coupling was included in those tests."}, "notes": ["For the gap with spin–orbit coupling, each band edge is moved as the coupling moves it in r²SCAN."], "values": {"band_gap_eV": 1.04, "gap_type": "direct", "valence_top_at": "Γ", "conduction_bottom_at": "Γ", "least_direct_gap_eV": 1.04, "numerical_error_eV": 0.26, "quasiparticle_weight_at_valence_top": 0.77, "quasiparticle_weight_at_conduction_bottom": 0.76, "gap_between_the_same_states_in_r²SCAN_eV": 0.73, "gap_between_the_same_states_with_bare_exchange_eV": 5.5, "band_gap_with_spin_orbit_eV": 1.06, "least_direct_gap_with_spin_orbit_eV": 1.06}, "structure": {"cell": {"a": 12.751, "c": 15.641}, "sites": [["Sn", "18f", 0.0103, 0.1716, 0.3396], ["Sn", "18f", 0.0608, 0.605, 0.6067], ["Ir", "6c", 0, 0, 0.2462], ["Ir", "18f", 0.0004, 0.5002, 0.7549], ["Se", "18f", 0.0173, 0.1812, 0.8344], ["Se", "18f", 0.0523, 0.6009, 0.1005]], "relaxed_in": "r²SCAN", "starting_structure": "a calculated one from the Materials Project"}, "ground_state": {"method": "r²SCAN", "program": "dft", "energy_above_hull_meV_per_atom": 0, "band_gap_eV": 0.73, "band_gap_with_spin_orbit_eV": 0.75, "magnetic_order": "none"}, "notes_on_the_results": {"notes": ["On 8 k-points, with the screening and the empty bands cut off at 100 eV, G₀W₀'s gap is an unconverged 1.18 eV between the final edge states. Extrapolating the mesh, from 4 and 8 points, changes that by +0.07 eV. The DFT code's own correction for the incomplete basis, taken from two further runs on that finer mesh, one without it and one with it and with the program's own choice of bands and screening cutoff, changes it by −0.22 eV. The numerical error is about ±0.26 eV, mostly from the basis. The basis's share of that error isn't measured for this crystal, but is taken as 40% of the correction, and at least 0.25 eV.", "The compact d levels of Ir converge very slowly with the basis in GW, so where they form a band edge, the gap rests on the DFT code's correction for that basis, and may be off by a few tenths of an eV. Its accuracy isn't established for Ir, where the error may be larger.", "As is usual, this G₀W₀ takes only the self-energy's diagonal, and linearises the quasiparticle equation. The weights Z are from the runs without the basis correction.", "The DFT code gives the quasiparticle levels and their correction for the basis, and our own scripts extrapolate them in k-points and interpolate them onto a denser mesh of k-points."]}, "run_times": {"this_property": ["G₀W₀@r²SCAN quasiparticle energies with their ground state (32 atoms, 4 k-points, 1,915 bands, 100 eV screening cutoff): 9.4 min on 16 vCPUs (AMD EPYC).", "G₀W₀@r²SCAN quasiparticle energies with their ground state (32 atoms, 2×2×2 k-mesh, 1,915 bands, 100 eV screening cutoff): 13 min on 60 vCPUs (AMD EPYC).", "G₀W₀@r²SCAN quasiparticle energies without the basis correction, with their ground state (32 atoms, 2×2×2 k-mesh, 1,915 bands, 100 eV screening cutoff): 3.5 min on 16 vCPUs (Intel Xeon).", "G₀W₀@r²SCAN quasiparticle energies with the basis correction, with their ground state (32 atoms, 2×2×2 k-mesh, 1,214 bands, 100 eV screening cutoff): 2.7 min on 16 vCPUs (Intel Xeon).", "r²SCAN+SOC single point with band energies (32 atoms, 3×3×3 k-mesh, with a search for the band edges): 43 min on 16 vCPUs (AMD EPYC).", "Together these used 28 vCPU-hours."]}}